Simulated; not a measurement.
{"material": "amorphous Zr₄₂Hf₂₅Ti₂₅Ta₈ oxide", "nominal_atomic_percent": {"Hf": 8.22, "O": 67.11, "Ta": 2.63, "Ti": 8.22, "Zr": 13.82}, "how_its_cells_were_made": "The learned potential PET-MAD-S 1.6 cooled 6 melts of about 99 atoms (starting temperature 3700 to 4400 K) at 82 to 290 K/ps, with its pressure corrected to DFT's, to 45% of their starting temperature, and then to 300 K in a few ps. VASP, in r²SCAN+rVV10 without spin, then relaxed each glass's atoms and volume at 0 K. Springs kept the hot anions from pairing. So fast a quench leaves more disorder than a real glass has, and the composition may really crystallise or unmix.", "cell": "Number 4 of 6. One cell's values scatter about the glass's.", "atoms_in_the_cell": {"Hf": 9, "O": 69, "Ta": 2, "Ti": 9, "Zr": 14}, "structure": {"method": "A learned potential's quench, last relaxed in r²SCAN+rVV10 by our DFT code.", "cubic_cell_side_angstrom": 10.913, "positions_angstrom": {"Hf": [[10.86, 4.25, 5.78], [0.65, 8.11, 9.54], [3.13, 6.04, 5.12], [2.7, 6.72, 0.87], [3.73, 7.9, 8.81], [0.2, 10.62, 7.36], [8.0, 3.82, 3.04], [5.84, 1.1, 0.63], [7.67, 7.96, 9.43]], "O": [[9.22, 3.34, 6.52], [4.48, 9.43, 4.94], [4.97, 2.21, 6.16], [4.43, 2.15, 1.66], [7.6, 5.75, 3.14], [0.83, 6.47, 10.72], [6.31, 4.44, 6.93], [10.54, 6.14, 6.39], [8.73, 4.24, 1.18], [3.68, 3.36, 4.24], [0.22, 9.49, 0.44], [3.3, 4.35, 6.38], [7.03, 1.79, 7.58], [7.83, 6.2, 8.04], [0.53, 9.8, 5.52], [3.72, 6.05, 9.96], [6.82, 8.14, 5.89], [3.71, 5.85, 3.16], [8.99, 1.91, 3.84], [9.51, 9.85, 3.11], [9.56, 0.75, 0.93], [7.21, 0.01, 4.67], [5.73, 7.26, 8.9], [9.71, 4.56, 9.5], [4.67, 7.48, 1.26], [2.32, 0.3, 6.61], [9.87, 7.15, 1.81], [1.9, 6.97, 8.27], [1.95, 2.51, 2.22], [7.49, 6.32, 10.77], [1.37, 10.0, 8.98], [4.64, 4.11, 8.85], [2.82, 4.63, 1.13], [9.3, 0.45, 6.87], [2.0, 0.73, 0.09], [6.98, 3.67, 9.74], [5.74, 4.02, 3.24], [7.52, 9.7, 8.39], [6.24, 8.32, 3.08], [7.16, 3.19, 4.91], [0.88, 4.19, 7.66], [4.01, 9.83, 8.47], [4.08, 6.7, 7.07], [6.7, 8.94, 0.01], [1.37, 5.25, 4.55], [4.36, 10.5, 1.02], [9.21, 2.3, 8.91], [9.76, 4.46, 4.03], [9.84, 10.68, 9.29], [7.42, 0.97, 10.25], [7.31, 2.22, 1.65], [2.62, 8.3, 10.49], [1.81, 3.75, 9.87], [0.82, 1.43, 8.54], [5.34, 5.85, 5.0], [10.69, 8.61, 7.6], [4.82, 1.39, 9.67], [10.84, 2.48, 10.87], [0.19, 4.73, 1.51], [9.58, 7.65, 9.89], [5.31, 4.9, 1.16], [10.58, 7.68, 4.24], [1.83, 10.03, 2.91], [1.52, 7.26, 2.39], [3.31, 2.18, 7.83], [3.12, 0.89, 4.24], [2.17, 7.8, 5.44], [6.6, 10.68, 1.98], [1.15, 2.59, 5.54]], "Ta": [[2.89, 2.11, 5.79], [5.42, 3.84, 5.21]], "Ti": [[3.96, 3.82, 2.38], [5.22, 2.49, 8.21], [5.62, 9.09, 1.37], [0.19, 3.09, 8.99], [0.29, 7.76, 5.98], [8.16, 0.42, 8.61], [0.06, 0.27, 10.63], [1.31, 3.52, 0.84], [6.24, 9.31, 4.68]], "Zr": [[5.76, 5.35, 10.23], [8.14, 1.55, 5.68], [8.41, 0.42, 2.63], [0.1, 8.84, 2.4], [8.17, 4.11, 8.1], [8.69, 2.6, 10.9], [2.48, 9.93, 4.94], [6.14, 6.56, 6.88], [2.72, 4.93, 8.4], [2.83, 0.68, 1.99], [2.91, 0.47, 8.99], [9.66, 5.93, 0.19], [5.75, 6.25, 2.77], [10.87, 5.94, 3.19]]}}, "density": {"method": "The volume that VASP's r²SCAN+rVV10 gave after the learned potential's quench.", "known_error": "It was 4% from the measured density (root mean square) in 45 oxide glasses and dense films.", "g_per_cm3": 6.11}, "thermal_conductivity": {"method": "Calculated by the harmonic theory of Allen and Feldman, in r²SCAN+rVV10 without spin, by our plane-wave PAW DFT code. That relaxed the cell's atoms again at its volume, to 0.003 eV/Å, and found its force constants by perturbation theory, at 500 eV and Γ. They were interpolated to 4×4×4 wavevectors, with the long-ranged forces of the Born charges. A mode's diffusivity sums its couplings to the others by the heat flux, and we gave that sum's delta function a Gaussian's standard deviation of 1.1 meV, which is four spacings of the lower half of the modes. The modes have Bose–Einstein statistics, and the structure is frozen at every temperature. Anharmonicity, the long free paths of sound waves, any electrons' heat and a film's interfaces are left out.", "known_error": "It usually reads low, and it failed its check on films. For about 55 bulk oxide glasses at room temperature, it gave a median 0.8 of the measured value, and 0.65 to 1.1 for eight in ten. About a quarter of those were measured as diffusivities, which we multiplied by our own heat capacities. For 19 oxide and nitride films the median was 0.8 too, but that range was 0.5 to 1.6, and it predicted the changes between one laboratory's films no better than assuming none. In–Zn and In–Ga–Zn oxides read 0.45 to 0.75, and no oxide of Hf or Zr could be checked. Other temperatures are nearly unchecked, and the cold values can be much lower still, as Si₃N₄'s was at 100 K.", "at_300_k_w_per_m_k": 0.852, "along_x_y_and_z_at_300_k_w_per_m_k": [0.848, 0.873, 0.834], "by_temperature_w_per_m_k": {"100 K": 0.391, "150 K": 0.559, "200 K": 0.688, "250 K": 0.783, "300 K": 0.852, "400 K": 0.939, "500 K": 0.989, "600 K": 1.02}}, "dielectric_response": {"method": "Perturbation theory in r²SCAN+rVV10 by our DFT code, on a shifted 2×2×2 mesh, with the ions' part from the harmonic modes at Γ. One soft mode can dominate that part in a cell.", "known_error": "These weren't themselves checked against measurements. In 356 oxide cells both constants were a median 2% above those of a method in VASP, whose static constant erred by about 25% against measured oxides. That one was 1.6 to 1.8 times too high for five of nine films with much La or Zr, and only 0.4 to 0.6 of the four highest measured constants, those of Nb₂O₅, SrTa₂O₆, LaLuO₃ and a bismuth borate.", "electronic_dielectric_constant": 4.65, "static_dielectric_constant": 21.1, "mean_born_charges_e": {"Hf": 5.23, "O": -2.54, "Ta": 5.65, "Ti": 4.86, "Zr": 5.22}}, "notes_on_the_results": {"remarks": ["1 of the 6 melts showed Bragg peaks at first, and ended amorphous only when cooled again, faster."]}, "run_times": ["r²SCAN+rVV10 relaxation, perturbation theory with a field and Allen–Feldman sums in our DFT code (103 atoms): 816 s on 16 vCPUs (AMD EPYC)."]}